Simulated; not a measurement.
{"formula": "TaV6Ru5", "space_group": "Immm", "property": "Mössbauer parameters", "of": {"nucleus": "99Ru"}, "method": {"name": "r²SCAN", "program": "dft", "known_error": "In our tests its isomer shifts missed 11 measured ones by 0.06 mm/s on average, of a range of 1.9."}, "notes": ["The parameters are for atoms at rest. Velocities are for the γ ray of 89.4 keV. The coupling is eQVzz, for the excited level's tabulated quadrupole moment Q of +231 mb (Stone, IAEA, INDC(NDS)-0833, 2021). A site's number counts its element's sites in the structure's order.", "The hyperfine field rests on the calculated magnetic order, leaves out its orbital and dipolar parts, which can be as large, and isn't given as a value. In our tests on two oxides, with parallel spins, it was 0.9 and 2.9 times the measured one.", "The isomer shift is against Ru metal, from the density at the nucleus by a straight line that is fitted to the measured shifts of 11 sites. Four of those are complex ions, which we calculated in salts of our own choice. We haven't compared this nucleus's calculated couplings with measured ones.", "Spin–orbit coupling is left out, which can move the gradients at and beside Ta. In our tests it moved some heavy elements' by next to nothing, and Bi's in Bi₂Se₃ by over half.", "The gradients are those of the magnetic state, whose order, uneven filling of the orbitals or slight distortion can give a site a gradient or an asymmetry that the structure's symmetry forbids."], "caution": "The crystal's structure or ground state is in some doubt; see the notes after the results.", "values": {"sites": {"Ru1": {"isomer_shift_mm_per_s": 0.12, "quadrupole_coupling_mm_per_s": -0.56, "Vzz_1e21_V_per_m2": -7.21, "asymmetry": 0.23, "Vzz_axis": "along b", "contact_hyperfine_field_T": null}, "Ru2": {"isomer_shift_mm_per_s": 0.06, "quadrupole_coupling_mm_per_s": 0.09, "Vzz_1e21_V_per_m2": 1.12, "asymmetry": 0.35, "Vzz_axis": "along b", "contact_hyperfine_field_T": null}, "Ru3": {"isomer_shift_mm_per_s": 0.11, "quadrupole_coupling_mm_per_s": 0.3, "Vzz_1e21_V_per_m2": 3.85, "asymmetry": 0.09, "Vzz_axis": "along b", "contact_hyperfine_field_T": null}}, "mean_isomer_shift_mm_per_s": 0.09}, "structure": {"cell": {"a": 4.25, "b": 6.029, "c": 12.805}, "sites": [["Ta", "2a", 0, 0, 0], ["V", "4h", 0, 0.2481, 0.5], ["V", "8l", 0, 0.2499, 0.167], ["Ru", "2d", 0.5, 0, 0.5], ["Ru", "4i", 0, 0, 0.3347], ["Ru", "4j", 0.5, 0, 0.1705]], "relaxed_in": "r²SCAN", "starting_structure": "a calculated one from the Alexandria database"}, "ground_state": {"method": "r²SCAN", "program": "dft", "energy_above_hull_meV_per_atom": 81, "magnetic_order": "ferromagnetic"}, "notes_on_the_results": {"notes": ["At Ru1 the calculation gives a contact hyperfine field of −3.7 T, counted as positive along the crystal's net spin moment.", "At Ru2 the calculation gives a contact hyperfine field of −2.0 T, counted as positive along the crystal's net spin moment.", "At Ru3 the calculation gives a contact hyperfine field of −2.4 T, counted as positive along the crystal's net spin moment.", "By Löwdin's projections, Ru1's d orbitals hold 7.31 electrons, and dxy + dx²−y² − (dxz + dyz)/2 − dz² is −0.04, with z along the axis of Vzz; Ru2's d orbitals hold 7.36 electrons, and dxy + dx²−y² − (dxz + dyz)/2 − dz² is +0.01, with z along the axis of Vzz; Ru3's d orbitals hold 7.31 electrons, and dxy + dx²−y² − (dxz + dyz)/2 − dz² is +0.02, with z along the axis of Vzz. These counts move charge from anions to cations, so they compare only between sites with like neighbours, and to about 0.03 electron. A positive imbalance makes Vzz more positive, but uneven p orbitals, which aren't counted, often outweigh it.", "The remaining notes are on the crystal's structure and ground state.", "DFT often gives a metal weak moments that the real one lacks, so this one's may not be real."]}, "run_times": {"this_property": ["r²SCAN single point with electric field gradients, 2 runs (12 atoms, spin-polarised): 24 s (540 k-points) and 82 s (1,125 k-points) on 16 vCPUs.", "r²SCAN single point (12 atoms, 540 k-points, spin-polarised): 56 s on 16 vCPUs (Intel Xeon).", "Together these used 43 vCPU-minutes."]}}